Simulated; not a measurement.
{"material": "amorphous Si₈₈Al₁₂ oxide", "family": "silicate glasses and oxynitrides", "design": {"base": "Si", "second": "Al", "second_percent": 12, "third": null, "third_percent": 0, "fourth": null, "fourth_percent": 0, "nitrogen": 0}, "nominal_atomic_percent": {"Al": 4.08, "O": 65.99, "Si": 29.93}, "method": "One cell of this glass, which learned potentials quenched from the melt and DFT then relaxed. One cell's values scatter about the glass's. Springs kept the hot anions from pairing. So fast a quench leaves more disorder than a real glass has, and the composition may really crystallise or unmix. VASP then calculated the cells in r²SCAN+rVV10 at one k-point, without spin. A cell counts as relaxed if no force is over 0.15 eV/Å. A learned potential proposes how the ions follow a strain or a field, and directions in which it slides are pinned. That can leave one cell's modulus a fifth too high. The moduli are Voigt's averages, an upper bound. Neighbours are counted within 1.32 times the cation's usual distance to its three nearest anions, and their means are over the cations. The mean bond length averages each kind of bond's median. The formation energy is from the elements' crystals and molecules, whose runs had their own cutoff and k-meshes, with no correction. The electrons' responses are plain r²SCAN's. The spectrum is of independent electrons on a finer mesh, with the empty bands raised by HSE06's shift. Tauc's line is fitted where α is 30,000 to 200,000 per cm, and no gap is given where it ends well below the cells' lowest transitions. The index is at 633 nm, from ε∞ in a finite field, with that spectrum's dispersion.", "check_against_measurements": {"summary": "Against measurements on dense films and bulk glasses of oxides and oxynitrides, this method's mean error, and its root-mean-square error in a change, were: density 1% low and 5% (45 cases); Young's modulus 18% low and 21% (29 cases); index 1% high and 3% (34 cases); dielectric constant κ 3% low and 37% (76 cases); Tauc gap 13% low and 23% (31 cases, and 1 with no value). Over amorphous materials of all sorts, they were 1% high and 2% for 50 bond lengths, and 1% high and 13% for 53 coordination numbers. No formation energy or thermal conductivity was compared.", "properties": {"density": {"bar": "met", "least_change_taken_as_resolved": "12%"}, "Young's modulus": {"bar": "missed, with an error in a change of 21% (23% among films), against a bar of 11% and 64% for predicting no change", "least_change_taken_as_resolved": "26%"}, "refractive index": {"bar": "missed, with an error in a change of 4.1% among films, against a bar of 3.5% and 19% for predicting no change", "least_change_taken_as_resolved": "7%"}, "dielectric constant κ": {"bar": "missed, with an error in a change of 37% (45% among films), against a bar of 15% and 90% for predicting no change", "least_change_taken_as_resolved": "57%"}, "Tauc gap": {"bar": "missed, with an error in a change of 23%, against a bar of 9% and 39% for predicting no change", "least_change_taken_as_resolved": "26%"}, "mean bond length": {"bar": "missed, with an error in a change of 2.7% among films, against a bar of 2% and 22% for predicting no change", "least_change_taken_as_resolved": "4%"}, "mean coordination number": {"bar": "missed, with an error in a change of 13% (15% among films), against a bar of 10% and 69% for predicting no change", "least_change_taken_as_resolved": "17%"}}}, "atoms_in_the_cell": {"Al": 4, "O": 66, "Si": 30}, "density_g_per_cm3": 2.269, "youngs_modulus_gpa": 76.006, "mean_coordination": 4.029, "mean_bond_length_angstrom": 1.64, "formation_energy_ev_per_atom": -3.006, "static_dielectric_constant": 3.97, "refractive_index": 1.474, "tauc_gap_ev": 7.317, "bulk_modulus_gpa": 46.921, "shear_modulus_gpa": 30.896, "electronic_dielectric_constant": 2.149, "hse06_gap_between_levels_at_gamma_ev": 5.89, "failures": [], "structure_from_the_learned_potential": {"cubic_cell_side_angstrom": 11.369, "positions_angstrom": {"Al": [[7.432, 6.01, 8.745], [5.785, 7.6, 7.18], [5.22, 2.073, 6.118], [4.622, 10.103, 6.555]], "O": [[0.24, 9.01, 8.089], [9.971, 7.622, 6.532], [0.224, 8.337, 1.661], [4.628, 9.821, 10.425], [8.786, 2.171, 7.893], [4.112, 6.518, 10.599], [10.351, 10.15, 5.981], [2.033, 6.791, 0.725], [8.713, 4.614, 0.249], [3.402, 9.732, 3.054], [10.999, 4.228, 3.834], [0.25, 7.645, 10.375], [9.0, 9.476, 8.041], [4.397, 7.801, 1.49], [10.871, 5.956, 0.857], [4.214, 1.582, 9.585], [4.982, 6.658, 6.049], [4.441, 4.842, 4.239], [11.353, 1.871, 8.277], [2.437, 1.81, 7.717], [3.027, 10.779, 8.619], [3.891, 5.161, 1.47], [1.073, 6.56, 8.033], [5.515, 2.454, 0.384], [5.68, 6.408, 8.64], [8.153, 2.056, 0.763], [8.626, 7.273, 1.017], [4.905, 4.124, 9.853], [1.161, 4.054, 7.25], [7.086, 10.369, 9.404], [6.211, 2.696, 7.351], [4.683, 0.492, 7.041], [9.591, 0.238, 9.474], [1.229, 8.726, 4.149], [0.768, 2.001, 3.126], [6.729, 8.77, 0.099], [10.275, 0.555, 4.209], [4.685, 8.923, 7.949], [0.6, 1.904, 5.761], [9.125, 9.349, 10.7], [3.646, 2.748, 5.6], [8.118, 7.074, 9.866], [3.285, 5.332, 8.281], [5.898, 8.927, 3.432], [3.65, 2.873, 2.775], [7.05, 1.955, 9.758], [10.463, 3.097, 1.466], [8.002, 10.387, 4.542], [1.543, 11.271, 4.305], [3.048, 3.072, 0.137], [7.531, 6.881, 7.144], [9.146, 5.54, 5.311], [6.449, 0.068, 0.266], [6.113, 9.234, 6.037], [1.486, 4.162, 1.924], [3.228, 9.789, 5.645], [10.871, 6.861, 3.779], [9.943, 2.696, 10.28], [7.903, 7.797, 4.775], [5.751, 2.389, 4.459], [7.719, 4.362, 8.751], [10.12, 9.385, 3.468], [3.723, 7.309, 3.917], [2.499, 8.388, 9.379], [8.979, 5.398, 2.706], [2.487, 5.871, 5.819]], "Si": [[9.323, 3.099, 0.338], [4.36, 3.213, 4.203], [6.978, 9.115, 4.622], [11.314, 8.322, 3.261], [8.641, 6.94, 5.931], [4.391, 8.439, 2.979], [6.193, 10.113, 10.757], [4.392, 2.808, 10.649], [8.157, 8.089, 11.09], [2.0, 5.434, 7.301], [9.28, 5.809, 1.177], [10.285, 9.071, 7.168], [4.449, 5.579, 9.342], [3.62, 6.583, 0.764], [7.383, 2.837, 8.409], [2.352, 9.888, 4.304], [0.224, 3.394, 2.569], [6.828, 1.622, 11.326], [9.919, 1.751, 8.967], [0.5, 7.193, 0.549], [0.453, 1.077, 4.393], [3.577, 0.889, 8.282], [1.008, 7.877, 8.963], [8.727, 10.26, 9.412], [10.018, 5.497, 3.932], [3.025, 3.793, 1.61], [1.047, 2.441, 7.202], [3.899, 6.135, 5.023], [3.696, 9.419, 9.182], [9.647, 10.482, 4.548]]}}, "structure_relaxed_by_dft": {"cubic_cell_side_angstrom": 11.366, "positions_angstrom": {"Al": [[7.43, 6.007, 8.742], [5.791, 7.602, 7.188], [5.208, 2.068, 6.125], [4.625, 10.096, 6.562]], "O": [[0.231, 9.019, 8.094], [9.969, 7.625, 6.529], [0.23, 8.325, 1.664], [4.617, 9.812, 10.431], [8.778, 2.17, 7.884], [4.122, 6.517, 10.591], [10.356, 10.153, 5.976], [2.038, 6.781, 0.711], [8.704, 4.612, 0.247], [3.4, 9.733, 3.05], [11.0, 4.226, 3.831], [0.241, 7.63, 10.372], [8.984, 9.477, 8.029], [4.399, 7.807, 1.481], [10.872, 5.944, 0.867], [4.22, 1.566, 9.593], [4.98, 6.682, 6.046], [4.452, 4.84, 4.248], [11.348, 1.877, 8.27], [2.438, 1.814, 7.731], [3.026, 10.769, 8.612], [3.906, 5.163, 1.468], [1.056, 6.566, 8.017], [5.523, 2.473, 0.383], [5.68, 6.401, 8.628], [8.158, 2.053, 0.771], [8.638, 7.274, 1.017], [4.889, 4.115, 9.831], [1.162, 4.058, 7.245], [7.07, 10.369, 9.405], [6.192, 2.692, 7.362], [4.677, 0.491, 7.036], [9.583, 0.239, 9.465], [1.232, 8.715, 4.153], [0.778, 1.999, 3.12], [6.727, 8.773, 0.109], [10.276, 0.565, 4.201], [4.69, 8.918, 7.954], [0.613, 1.901, 5.759], [9.12, 9.35, 10.691], [3.643, 2.756, 5.603], [8.099, 7.075, 9.866], [3.275, 5.353, 8.274], [5.895, 8.926, 3.439], [3.662, 2.873, 2.774], [7.056, 1.946, 9.759], [10.475, 3.103, 1.456], [8.005, 10.388, 4.54], [1.545, 11.265, 4.31], [3.048, 3.072, 0.137], [7.531, 6.875, 7.144], [9.144, 5.53, 5.317], [6.437, 0.074, 0.274], [6.121, 9.24, 6.044], [1.499, 4.17, 1.935], [3.239, 9.774, 5.644], [10.86, 6.856, 3.786], [9.933, 2.698, 10.271], [7.902, 7.795, 4.777], [5.75, 2.368, 4.47], [7.707, 4.358, 8.762], [10.123, 9.382, 3.469], [3.722, 7.304, 3.903], [2.492, 8.376, 9.37], [8.972, 5.39, 2.707], [2.488, 5.874, 5.809]], "Si": [[9.323, 3.1, 0.337], [4.369, 3.212, 4.204], [6.98, 9.117, 4.624], [11.314, 8.313, 3.263], [8.639, 6.935, 5.933], [4.391, 8.441, 2.972], [6.181, 10.113, 10.765], [4.393, 2.804, 10.644], [8.154, 8.09, 11.09], [1.99, 5.444, 7.291], [9.276, 5.805, 1.178], [10.277, 9.077, 7.165], [4.446, 5.579, 9.331], [3.626, 6.583, 0.759], [7.376, 2.832, 8.41], [2.354, 9.88, 4.305], [0.234, 3.395, 2.566], [6.83, 1.624, 11.33], [9.914, 1.751, 8.959], [0.502, 7.182, 0.549], [0.459, 1.077, 4.388], [3.576, 0.884, 8.286], [0.995, 7.875, 8.961], [8.714, 10.261, 9.405], [10.01, 5.489, 3.935], [3.035, 3.796, 1.611], [1.051, 2.443, 7.2], [3.905, 6.141, 5.02], [3.69, 9.408, 9.184], [9.649, 10.486, 4.541]]}}, "run_times": ["melt and quench on the learned potential PET-MAD-S 1.6 (with VASP's single points, to correct its pressure), 6 runs (100 atoms): 4,462 to 6,325 s each on 4 vCPUs (AMD EPYC).", "r²SCAN+rVV10 relaxation in VASP, 6 runs (100 atoms): 237 to 662 s each on 16 vCPUs (AMD EPYC, Intel Xeon).", "r²SCAN response to a field in VASP, 4 runs (100 atoms): 795 to 1,413 s each on 16 vCPUs (AMD EPYC).", "r²SCAN+rVV10 force constants in VASP, 4 runs (100 atoms): 339 to 632 s each on 16 vCPUs (AMD EPYC, Intel Xeon).", "r²SCAN+rVV10 elastic constants in VASP, 6 runs (100 atoms): 612 to 1,342 s each on 16 vCPUs (AMD EPYC, Intel Xeon).", "HSE06 levels in VASP, 4 runs (100 atoms): 115 to 223 s each on 16 vCPUs (AMD EPYC).", "r²SCAN optical spectrum in VASP, 4 runs (100 atoms): 411 to 675 s each on 16 vCPUs (AMD EPYC).", "r²SCAN response to a field in VASP (again, by damped steps, as the Born charges had missed their sum rule), 3 runs (100 atoms): 1,485 to 2,352 s each on 16 vCPUs (AMD EPYC)."]}